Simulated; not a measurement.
{"formula": "MgSn3Br2Cl6", "space_group": "C2/m", "property": "Bader charges", "method": {"name": "r²SCAN+rVV10, with Bader's analysis of the density", "program": "our DFT code", "known_error": "In our tests on over 100 crystals, our DFT code's and VASP's mean charges of an element differed by 0.01 e in the median, and by about 0.3 e at most, in perchlorates, where our DFT code's match a calculation with all the electrons."}, "notes": ["A Bader charge is not an oxidation state: in a salt it's usually smaller, and in an alloy it also counts how the atoms share the space.", "Our own script averages the atoms' charges, and gives any maximum of the density on a bond between two like atoms of a non-metal or metalloid to those atoms.", "The values leave out spin–orbit coupling.", "The remaining notes are on the crystal's structure and ground state.", "The gap of a halide in r²SCAN+rVV10 is typically 25 to 35% too narrow, by our tests."], "values": {"mean_charges_e": {"Mg": 1.74, "Sn": 1.3, "Br": -0.59, "Cl": -0.75}, "mean_basin_volumes_Å3": {"Mg": 5.7, "Sn": 22.9, "Br": 38.2, "Cl": 32.4}}, "structure": {"cell": {"a": 14.217, "b": 7.871, "c": 6.203, "beta": 92.76}, "sites": [["Mg", "2a", 0, 0, 0], ["Sn", "2d", 0, 0.5, 0.5], ["Sn", "4e", 0.25, 0.25, 0], ["Br", "4i", 0.3152, 0, 0.6866], ["Cl", "4i", 0.1485, 0, 0.2284], ["Cl", "8j", 0.072, 0.2318, 0.7716]], "relaxed_in": "r²SCAN+rVV10", "starting_structure": "a calculated one from the Alexandria database"}, "ground_state": {"method": "r²SCAN+rVV10", "program": "our DFT code", "energy_above_hull_meV_per_atom": 85, "magnetic_order": "none"}, "run_times": {"this_property": ["Our DFT code, r²SCAN+rVV10 single point with Bader charges (12 atoms, 120 k-points): 13 s on 16 vCPUs (Intel Xeon)."]}}